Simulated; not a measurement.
{"formula": "YP5", "space_group": "P2_1/m", "property": "point defect", "of": {"defect": "Si on P's site", "site": ["P", "4f", 0.3847, 0.5919, 0.0456]}, "method": {"name": "DD-RSH-CAM supercell at one k-point, with the atoms held where r²SCAN left them after a search in PBEsol, and corrected for its size", "program": "VASP 6.6.1, with our DFT code for the band gap and the permittivities, and pydefect 0.10.1 for the correction", "known_error": "Four deep acceptors' levels were 0.4 to 1.2 eV deeper than measured."}, "notes": ["Charges from +1 to −1 were calculated, in a supercell of 48 atoms whose images lie 10.2 Å apart. There, at one mean-value k-point, away from Γ, VASP relaxed nine defect structures with PBEsol, and then, with r²SCAN, the best at each charge that the defect held. A relaxation stops, often at its first step in the second functional, once it is predicted to gain under 4 meV more in the first or 8 meV in the second, and that gain is counted. One that runs out of steps may have up to 50 meV left. The size correction (after Kumagai and Oba) uses a static permittivity of 12.4 to 14.7 by axis. Of three sites it is on the one that is lowest at a charge of −1, by 0.52 and 0.64 eV in PBEsol. Its other charges were started only there, and on another site its levels may differ.", "Only the nearest neighbours are listed, so longer bonds may be left out."], "caution": "The crystal's structure or ground state is in some doubt; see the notes after the results.", "values": {"host_band_gap_eV": 0.64, "stable_charges": [0, -1], "transition_levels": [{"charges": "0/-1", "above_valence_band_eV": 0.19, "below_conduction_band_eV": 0.45}]}, "structure": {"cell": {"a": 4.97, "b": 9.419, "c": 5.367, "beta": 102.24}, "sites": [["Y", "2e", 0.003, 0.25, 0.3475], ["P", "2e", 0.2809, 0.25, 0.8936], ["P", "4f", 0.2881, 0.5287, 0.4035], ["P", "4f", 0.3847, 0.5919, 0.0456]], "relaxed_in": "r²SCAN", "starting_structure": "a calculated one from the Materials Project"}, "ground_state": {"method": "r²SCAN", "program": "our DFT code", "energy_above_hull_meV_per_atom": 0, "magnetic_order": "none"}, "notes_on_the_results": {"notes": ["VASP then ran DD-RSH-CAM on three of the defect's structures and on the perfect cell, with the atoms held. Those are the states that were stable in r²SCAN or might become so, and the hybrid hasn't tested any other charge. The valence-band top is the perfect cell's highest level, moved by r²SCAN's step from its k-point to the true top, and the gap of 0.6 eV is DD-RSH-CAM's by our DFT code. DD-RSH-CAM's share of exact exchange falls from 100% at short range to 9% at long range, which is the inverse of the crystal's electronic permittivity, and is half way between at 0.4 Å.", "As the Fermi level rises through the gap, the defect's charge goes from 0 to −1. (0/−1) lies 0.19 eV above the valence-band top and 0.45 eV below the conduction-band bottom. No positive state was found to be stable in the gap (though the crossing (+1/0) lies only 0.06 eV inside the valence band).", "Counting from the valence-band top, the study from r²SCAN's energies, in HSE06's gap of 0.7 eV, has (0/−1) at 0.28 eV. That puts (0/−1) 0.42 eV below HSE06's conduction-band bottom.", "At a charge of −1, it has 3 P at 2.22 to 2.28 Å, where P had 3 P at 2.16 to 2.20 Å. At a charge of 0, with one unpaired electron and 45% of the atoms' spin on one Si and one Y, it has 3 P at 2.23 Å, where P had 3 P at 2.16 to 2.20 Å.", "The remaining notes are on the crystal's structure and ground state.", "In r²SCAN, a gap as narrow as this crystal's is often half the real one, or less."]}, "run_times": {"this_property": ["Our DFT code, r²SCAN DFPT permittivity and Born charges with their ground state (12 atoms, 108 k-points, further k-points of its own for the field's response): 63 s on 16 vCPUs (AMD EPYC).", "Our DFT code, RPA@r²SCAN dielectric matrix at one q-point with its ground state (12 atoms, 3 k-points, 1,024 empty bands, 150 eV screening cutoff): 19 s on 16 vCPUs (AMD EPYC).", "Our DFT code, DD-RSH-CAM single point (12 atoms, 72 k-points): 1.9 min on 16 vCPUs (AMD EPYC).", "Our DFT code, DD-RSH-CAM's screened stand-in single point with band energies (12 atoms, 72 k-points, bands at 2 k-points): 2.0 min on 16 vCPUs (AMD EPYC).", "Our DFT code, r²SCAN single point (12 atoms, 40 k-points): 6 s on 4 vCPUs (AMD EPYC).", "Our DFT code, HSE06 single point with band energies (12 atoms, 72 k-points, bands at 2 k-points): 1.7 min on 16 vCPUs (AMD EPYC).", "Our DFT code, r²SCAN single point with band energies (12 atoms, 90 k-points, bands at 4 k-points): 12 s on 4 vCPUs (AMD EPYC).", "Our DFT code, r²SCAN DFPT Γ-point phonons, permittivity and Born charges with their ground state (12 atoms, 108 k-points, further k-points of its own for the field's response): 1.8 min on 16 vCPUs (AMD EPYC).", "pydefect, finite-size charge corrections, 10 runs: 2 to 3 s each on 4 vCPUs, summing to 21 s.", "Its runs, timed or not, include those on the perfect crystal, and the semilocal search for the defect's structures."]}}